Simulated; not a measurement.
{"formula": "PuRu2Si2", "space_group": "I4/mmm", "property": "relaxed structure and formation energy", "method": {"name": "r²SCAN", "program": "dft", "known_error": "On compounds of Pa to Cm in our tests, with or without rVV10, it missed over 50 measured formation enthalpies by 0.07 to 0.08 eV per atom and 147 volumes by 2.2% on average."}, "notes": ["A learned potential took the relaxation's first steps, and DFT finished it. No distortion of lower symmetry was looked for, except any that an order of spins or orbitals brings, so the crystal may be unstable against one.", "The values with spin–orbit coupling rest on a further run, with no atom moved and the spins started along c. All the others leave it out. With Pa to Cm we haven't tested the coupling's effect on the formation energy against measurement, and it can differ much between functionals and between programs.", "The hull is built from a list of measured and predicted phases of these elements, in the same method. Most of those were relaxed by a learned potential and then loosely by DFT, which in a few left the potential's cell as it was.", "In our tests the cohesive energies of 22 transition metals missed by 0.4 eV per atom on average, and a compound carries its elements' errors in proportion.", "In our tests the cohesive energies of Th to Cm missed by up to 1 eV per atom.", "The density takes Pu's mass number as 244.", "The states at the Fermi level are averaged over about 0.1 eV.", "Our list of phases has no other structure of this formula, so none was compared.", "A partly filled 5f shell has several states in r²SCAN, and a calculation can end in one that is up to 0.1 eV per atom above the lowest, with another gap and another ranking of the magnetic orders. In our tests, r²SCAN's volumes for metals with moments on plutonium ran from 6% too small to 10% too large.", "The moments on plutonium are the spins alone, without the orbital moment, which opposes the spin and is usually as large or larger. The real moments on plutonium, and their order, may be quite different, and in many such metals they vanish. With five 5f electrons plutonium's real moment is about 1 μB at most, and with six it is zero, so a larger spin here doesn't mean a larger real moment.", "Plutonium has no stable isotope, so this crystal is radioactive.", "DFT can miss strong correlation in the 5f bands of plutonium, so the real states at the Fermi level may be quite different.", "r²SCAN can give a metal moments that are too large, or that the real one lacks, and can choose the wrong order."], "caution": "Some of these results are doubtful; see the notes after them.", "values": {"formation_energy_eV_per_atom": -0.832, "energy_above_hull_meV_per_atom": 0, "cohesive_energy_eV_per_atom": 5.87, "band_gap_eV": 0.0, "states_at_fermi_level_per_eV_per_atom": 0.45, "unenhanced_sommerfeld_coefficient_mJ_per_K2_per_mol_of_atoms": 1.05, "density_g_per_cm3": 9.89, "volume_Å3_per_atom": 16.86, "magnetic_order": "antiferromagnetic", "kind_of_order_is_decided_in_this_method": true, "net_moment_μB_per_formula_unit": 0.0, "formation_energy_with_spin_orbit_eV_per_atom": -0.832, "band_gap_with_spin_orbit_eV": 0.0, "states_at_fermi_level_with_spin_orbit_per_eV_per_atom": 0.66, "dimensions_of_bonding": 3, "is_polar": false, "nearest_neighbours_Å": {"Ru–Si": 2.37, "Pu–Ru": 3.19}, "neighbours": {"Pu": "8 Ru at 3.19 Å and 8 Si at 3.22 Å [2 more Si at 3.55 Å]", "Ru": "4 Si at 2.37 Å, 4 Ru at 2.95 Å and 4 Pu at 3.19 Å", "Si": "4 Ru at 2.37 Å, 1 Si at 2.58 Å and 4 Pu at 3.22 Å [1 more Pu at 3.55 Å]"}, "lowest_mixture_of_other_formulas": [{"formula": "PuRuSi", "space_group": "Pnma", "share_of_atoms": 0.6, "formation_energy_eV_per_atom": -0.717, "structure_is_by_analogy": true}, {"formula": "RuSi", "space_group": "P2_13", "share_of_atoms": 0.4, "formation_energy_eV_per_atom": -0.66, "structure_is_from": "the Materials Project"}], "energy_above_that_mixture_meV_per_atom": -138}, "structure": {"cell": {"a": 4.176, "c": 9.67}, "sites": [["Pu", "2a", 0, 0, 0], ["Ru", "4d", 0, 0.5, 0.25], ["Si", "4e", 0, 0, 0.3666]], "relaxed_in": "r²SCAN", "before_relaxation": {"source": "a calculated one from the Materials Project", "space_group": "I4/mmm", "cell": {"a": 4.165, "c": 9.718}, "sites": [["Pu", "2a", 0, 0, 0], ["Ru", "4d", 0, 0.5, 0.25], ["Si", "4e", 0, 0, 0.367]]}}, "notes_on_the_results": {"notes": ["The formation energy is relative to distorted δ-Pu (not its usual form, antiferromagnetic in r²SCAN, unlike the real metal), hcp Ru and diamond Si.", "The relaxed crystal is itself among the listed phases, one from the Materials Project, and the Materials Project or the COD lists a sample in its space group.", "In its magnetic order, a distortion strains the crystal by up to 0.3%, which is averaged out in the structure that is given.", "Spin–orbit coupling's change in the states at the Fermi level is so large that it may come from a sharp peak in the density of states, and is then unreliable."]}, "run_times": {"relaxation_and_ground_state": ["r²SCAN single point, 7 runs (spin-polarised): from 9 s (5 atoms, 128 k-points) to 33 s (5 atoms, 1,152 k-points) on 4 vCPUs (AMD EPYC), summing to 2.5 min.", "r²SCAN single point, 6 runs (spin-polarised): from 21 s (20 atoms, 128 k-points, light settings) to 46 s (10 atoms, 576 k-points) on 16 vCPUs (AMD EPYC), summing to 3.1 min.", "r²SCAN relaxation (5 atoms, 512 k-points, spin-polarised, 6 steps): 62 s on 4 vCPUs (AMD EPYC).", "r²SCAN relaxation, 2 runs (10 atoms, 240 k-points, spin-polarised): 74 s (6 steps) and 2.0 min (7 steps) on 16 vCPUs (AMD EPYC).", "r²SCAN single point with band energies (10 atoms, 576 k-points, bands at 414 k-points, spin-polarised): 1.7 min on 16 vCPUs (AMD EPYC).", "r²SCAN single point with density of states (10 atoms, 147 k-points, 1,176-point k-mesh for the density of states, spin-polarised): 37 s on 16 vCPUs (AMD EPYC).", "r²SCAN+SOC single point with density of states (10 atoms, 147 k-points, 1,176-point k-mesh for the density of states): 6.1 min on 16 vCPUs (AMD EPYC).", "Together these used 4.2 vCPU-hours."]}}